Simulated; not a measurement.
{"formula": "Mg(VO)4(PO4)4", "space_group": "P1", "property": "effective masses", "method": {"name": "r²SCAN+U without spin–orbit coupling or phonons, as the bare bands' conductivity masses, averaged over each edge's carriers at 300 K", "program": "The DFT code and BoltzTraP2 26.3.1"}, "notes": ["A carrier's mass is the harmonic mean over directions.", "The distance to the next band is the least at one k-point, among the states within 0.1 eV of the edge.", "A density-of-states mass is that of one band with both spins which would hold as many carriers.", "The moments are held in their order, which a real crystal may have lost at 300 K. Another order, even of nearly the same energy, can halve or double a heavy mass.", "Values are capped at 50 mₑ. A heavier mass is only rough, and the interpolation's noise can make it far too light.", "These masses can depend strongly on the U, and with the same U two codes differed by a quarter in one of our tests. Real carriers in such a crystal may hop as small polarons, which are left out.", "Coordinates of k are in the reciprocal axes of the conventional cell.", "The remaining notes are on the crystal's structure and ground state.", "r²SCAN+U can choose the wrong magnetic order, or give one to a crystal that really has none.", "A U can give moments to a compound with one d electron that really has none, as it does the metal SrVO₃, and VO₂, whose ions really pair."], "caution": "Some of these results are doubtful; see the notes after them.", "values": {"electron_mass_mₑ": 3.0, "electron_masses_by_direction_mₑ": {"along a": 1.0, "at 19° from [1−10]": "over 50", "normal to the ab plane": "over 50"}, "electron_density_of_states_mass_mₑ": 5.9, "effective_density_of_conduction_states_at_300_K_per_cm3": 3.6e+20, "conduction_bottom_at": "zone-boundary point k = (0, 0.5, 0.5)", "distance_to_the_next_conduction_band_of_its_spin_eV": 0.34, "distance_to_the_conduction_bottom_of_the_other_spin_eV": 0.01, "hole_mass_mₑ": 7.3, "hole_masses_by_direction_mₑ": {"along a": 2.5, "at 25° from b": "over 50", "at 16° from the normal to the ab plane": "over 50"}, "hole_density_of_states_mass_mₑ": 6.6, "effective_density_of_valence_states_at_300_K_per_cm3": 4.2e+20, "valence_top_at": "zone-boundary point k = (0.5, 0.5, 0)", "distance_to_the_next_valence_band_of_its_spin_eV": 0.58, "distance_to_the_valence_top_of_the_other_spin_eV": 1.61}, "structure": {"cell": {"a": 5.125, "b": 7.371, "c": 10.141, "alpha": 69.65, "beta": 88.53, "gamma": 69.73}, "sites": [["Mg", "1a", -0.0025, -0.0034, -0.0019], ["V", "1a", 0.3752, 0.2984, 0.9698], ["V", "1a", 0.378, 0.7869, 0.7199], ["V", "1a", 0.4852, 0.8059, 0.2448], ["V", "1a", 0.9652, 0.3022, 0.455], ["P", "1a", 0.1045, 0.5844, 0.1628], ["P", "1a", 0.7263, 0.0864, 0.7391], ["P", "1a", 0.8084, 0.0904, 0.2551], ["P", "1a", 0.9942, 0.5615, 0.6639], ["O", "1a", 0.0331, 0.9398, 0.8], ["O", "1a", 0.0683, 0.4264, 0.5758], ["O", "1a", 0.0644, 0.4346, 0.8206], ["O", "1a", 0.1033, 0.9324, 0.2837], ["O", "1a", 0.1388, 0.4541, 0.0715], ["O", "1a", 0.1511, 0.4435, 0.3191], ["O", "1a", 0.1486, 0.7189, 0.6234], ["O", "1a", 0.2084, 0.0813, 0.5246], ["O", "1a", 0.3093, 0.7024, 0.1235], ["O", "1a", 0.3171, 0.0789, 0.0359], ["O", "1a", 0.4572, 0.5903, 0.8633], ["O", "1a", 0.5356, 0.9603, 0.7608], ["O", "1a", 0.5913, 0.9938, 0.3107], ["O", "1a", 0.6215, 0.5932, 0.3777], ["O", "1a", 0.6558, 0.2055, 0.842], ["O", "1a", 0.6782, 0.6971, 0.6289], ["O", "1a", 0.7042, 0.2276, 0.5866], ["O", "1a", 0.736, 0.1995, 0.0906], ["O", "1a", 0.7898, 0.2565, 0.3188], ["O", "1a", 0.8159, 0.7644, 0.1255]], "relaxed_in": "r²SCAN+U (U = 1 eV on V)", "starting_structure": "a calculated one from the Materials Project"}, "ground_state": {"method": "r²SCAN+U", "program": "dft", "energy_above_hull_meV_per_atom": 40, "magnetic_order": "ferromagnetic", "kind_of_order_is_decided_in_this_method": false}, "notes_on_the_results": {"notes": ["Electrons, whose edge lies at the zone-boundary point k = (0, 0.5, 0.5): 1.02 mₑ along a, 64 at 19° from [1−10] and 4000 normal to the ab plane, with a harmonic mean of 3.01. Their density-of-states mass, that of one band with both spins which would hold as many carriers as all their valleys do, is 5.95 mₑ. At the edge's own wavevector, the next band of its spin lies 0.46 eV higher. Among the states within 0.1 eV of the edge, that vertical distance falls to about 0.34 eV. The other spin's edge lies about 0.01 eV higher.", "Holes, whose edge lies at the zone-boundary point k = (0.5, 0.5, 0): 2.48 mₑ along a, 170 at 25° from b and 1100 at 16° from the normal to the ab plane, with a harmonic mean of 7.32. Their density-of-states mass, that of one band with both spins which would hold as many carriers as all their valleys do, is 6.56 mₑ. At the edge's own wavevector, the next band of its spin lies 0.73 eV lower. Among the states within 0.1 eV of the edge, that vertical distance falls to about 0.58 eV. The other spin's edge lies about 1.61 eV lower.", "The gap of these bands, 0.22 eV, is well under HSE06's, 1.60, but HSE06 can overstate the gaps of such compounds, so either may be the nearer.", "The real crystal may be a metal, without these band edges.", "The remaining notes are on the crystal's structure and ground state.", "The magnetic order is undecided, since the lowest states are too close to rank with confidence."], "on_the_method": {"known_error": "We have no test on magnets or on bands as narrow as its electrons' and holes', whose masses depend strongly on the functional and the U, and whose real carriers often hop as small polarons."}}, "run_times": {"this_property": ["r²SCAN+U single point with band energies, 6 runs (29 atoms, 120 k-points, spin-polarised): from 1.8 min (bands at 1 k-point) to 7.7 min (bands at 320 k-points) on 16 vCPUs, summing to 20 min.", "BoltzTraP2, band interpolation and Boltzmann transport (29 atoms, 5 bands, 615 irreducible k-points): 11 s on 4 vCPUs (AMD EPYC).", "Together these used 5.4 vCPU-hours."]}}